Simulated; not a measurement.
{"material": "Zn₀.₈₁₂₅Mg₀.₁₈₇₅Se/GaAs on GaAs(110)", "family": "junctions between semiconductors of different families", "design": {"substrate": "GaAs", "face": "110", "first": "Zn0.8125Mg0.1875Se", "second": "GaAs"}, "junction": "Zn₀.₈₁₂₅Mg₀.₁₈₇₅Se/GaAs on GaAs(110)", "substrate": "GaAs", "face": "110", "method": "VASP. Each layer is strained to the substrate's lattice and relaxed in r²SCAN+rVV10. Its band edges are HSE06's, plus the shift that spin–orbit coupling gives the valence edge in r²SCAN. A superlattice of the two, relaxed in r²SCAN, lines them up. An alloy's conduction edge is the centre of its lowest unfolded valley. Its valence edge comes from the centre of its cell's three top levels, split again by the standard three-band formula, with its parents' calculated splitting under this strain and the cell's own strength of spin–orbit coupling.", "check_against_measurements": {"summary": "Against 14 measured junctions between families, the barrier for holes missed by 0.38 eV on average and by up to 0.75. Ten have germanium or its tin alloy as one side, six of them from one laboratory, and all ten steps came out too large in size. Only two join a III–V to a II–VI, and both came out about 0.2 eV too small. The other two, with silicon and copper chloride, came out 0.6 eV too small, and silicon-rich layers were left out of these rules after that was seen. Ten were measured on (001), where the offset depends on the interface's make-up, and all were calculated on (110). Barriers for electrons missed by 0.34 on average, their changes were no better than predicting none, and the gaps weren't scored.", "properties": {"barrier for holes": {"bar": "missed, with values 0.38 eV off on average against a bar of 0.34, though its error in a change is 0.17 where predicting no change has 0.49", "least_change_taken_as_resolved": "0.65 eV"}}, "failed": {"barrier for electrons": "an error in a change of 0.34 eV, against a bar of 0.17 and 0.33 for predicting no change"}}, "limits": "The atoms are at rest and the interfaces abrupt. Each layer is taken as coherent and uniform, whether or not it could be grown so. This method's gaps are mostly too small, by up to about 0.3 eV in cubic III–V compounds, 0.5 in cubic II–VI ones and 0.9 in ZnO, so it can close a narrow gap that is really open. Real interfaces between families mix and dope each other, which is left out. Against the centre of the top levels in cells of 256 atoms, in r²SCAN without spin–orbit coupling, an alloy's valence edge was mostly within 0.04 eV, but up to 0.12 too low in alloys of very unlike anions, whose highest, partly localised level lay up to 0.18 above it. The small cell also mixes the valleys, so the conduction edge can lie 0.3 eV above the cell's lowest level, and is then uncertain by about 0.1.", "definition": "A barrier is the step in energy that a carrier meets in passing from the first layer into the second, as the mean of the superlattice's two interfaces. For electrons it is the second layer's conduction edge less the first's, and for holes the first layer's valence edge less the second's.", "barriers_eV": {"HSE06": {"electrons": -0.106, "holes": -1.091}, "HSE06 with spin–orbit coupling": {"electrons": -0.106, "holes": -1.088}}, "alignment_as_calculated": "of type I, with both carriers in the second layer, though its smaller barrier is near enough to zero for the method's error to change the type", "first_layer": {"material": "Zn0.8125Mg0.1875Se", "cell": "one special quasirandom structure of 32 atoms", "unstrained_a_by_Vegards_law_A": 5.701, "mean_strain_in_plane_percent": -0.88, "strain_along_growth_axis_percent": 0.73, "mean_tensile_stress_in_plane_GPa": -1.0, "mean_bond_lengths_A": {"Mg–Se": 2.53, "Zn–Se": 2.445}, "band_gap_eV": {"HSE06": 2.609, "HSE06 with spin–orbit coupling": 2.498}, "HSE06_valleys_above_conduction_edge_eV": {"Γ": [0.0], "X": [1.22, 1.24, 1.17], "L": [1.29, 1.3, 1.17, 1.18], "Δ": [1.36, 1.37, 1.31]}, "splitting_of_top_two_valence_bands_from_its_parents_under_this_strain_eV": 0.058, "small_cells_own_highest_level_above_the_valence_edge_eV": -0.001, "structure_before_relaxing": {"cell_A": [[7.992, 0.0, 0.0], [0.0, 11.302, 0.0], [0.0, 0.0, 8.105]], "symbols": ["Zn", "Se", "Zn", "Se", "Zn", "Se", "Zn", "Se", "Zn", "Se", "Zn", "Se", "Zn", "Se", "Zn", "Se", "Zn", "Se", "Zn", "Se", "Mg", "Se", "Mg", "Se", "Zn", "Se", "Zn", "Se", "Mg", "Se", "Zn", "Se"], "positions_A": [[0.0, 0.0, 1.013], [0.0, 1.413, 3.039], [1.998, 2.826, 3.039], [1.998, 4.238, 1.013], [0.0, 0.0, 5.066], [0.0, 1.413, 7.092], [1.998, 2.826, 7.092], [1.998, 4.238, 5.066], [0.0, 5.651, 1.013], [0.0, 7.064, 3.039], [1.998, 8.476, 3.039], [1.998, 9.889, 1.013], [0.0, 5.651, 5.066], [0.0, 7.064, 7.092], [1.998, 8.476, 7.092], [1.998, 9.889, 5.066], [3.996, 0.0, 1.013], [3.996, 1.413, 3.039], [5.994, 2.826, 3.039], [5.994, 4.238, 1.013], [3.996, 0.0, 5.066], [3.996, 1.413, 7.092], [5.994, 2.826, 7.092], [5.994, 4.238, 5.066], [3.996, 5.651, 1.013], [3.996, 7.064, 3.039], [5.994, 8.476, 3.039], [5.994, 9.889, 1.013], [3.996, 5.651, 5.066], [3.996, 7.064, 7.092], [5.994, 8.476, 7.092], [5.994, 9.889, 5.066]]}, "structure_after_relaxing": {"cell_A": [[7.992, 0.0, 0.0], [0.0, 11.302, 0.0], [0.0, 0.0, 8.121]], "symbols": ["Zn", "Se", "Zn", "Se", "Zn", "Se", "Zn", "Se", "Zn", "Se", "Zn", "Se", "Zn", "Se", "Zn", "Se", "Zn", "Se", "Zn", "Se", "Mg", "Se", "Mg", "Se", "Zn", "Se", "Zn", "Se", "Mg", "Se", "Zn", "Se"], "positions_A": [[0.011, -0.007, 1.025], [-0.001, 1.385, 3.04], [1.971, 2.832, 3.021], [1.987, 4.247, 1.014], [0.012, -0.022, 5.065], [0.049, 1.334, 7.109], [1.971, 2.825, 7.131], [1.952, 4.175, 5.078], [0.012, 5.679, 1.025], [0.008, 7.055, 3.039], [1.972, 8.485, 3.024], [1.989, 9.88, 1.023], [0.022, 5.665, 5.063], [-0.0, 7.038, 7.11], [1.971, 8.481, 7.132], [1.946, 9.81, 5.073], [3.98, -0.003, 1.021], [3.995, 1.458, 2.981], [6.019, 2.833, 3.016], [5.993, 4.308, 1.075], [3.987, -0.006, 5.056], [3.947, 1.406, 7.157], [6.02, 2.847, 7.133], [6.053, 4.228, 5.016], [3.974, 5.688, 1.033], [3.989, 7.127, 2.995], [6.019, 8.485, 3.02], [5.999, 9.899, 1.017], [3.994, 5.679, 5.073], [3.994, 7.111, 7.17], [6.019, 8.484, 7.133], [6.047, 9.823, 5.075]]}}, "second_layer": {"material": "GaAs", "cell": "four atoms", "unstrained_a_by_Vegards_law_A": 5.651, "mean_strain_in_plane_percent": 0.0, "strain_along_growth_axis_percent": -0.0, "mean_tensile_stress_in_plane_GPa": -0.0, "mean_bond_lengths_A": {"Ga–As": 2.447}, "band_gap_eV": {"HSE06": 1.412, "HSE06 with spin–orbit coupling": 1.304}, "HSE06_valleys_above_conduction_edge_eV": {"Γ": [-0.0], "L": [0.35, 0.35, 0.35, 0.35], "Δ": [0.62, 0.62, 0.62], "X": [0.65, 0.65, 0.65]}, "r2SCAN_splitting_of_top_two_valence_bands_eV": 0.0, "structure_before_relaxing": {"cell_A": [[3.996, 0.0, 0.0], [0.0, 5.651, 0.0], [0.0, 0.0, 3.996]], "symbols": ["Ga", "As", "Ga", "As"], "positions_A": [[0.0, 0.0, 0.999], [0.0, 1.413, 2.997], [1.998, 2.826, 2.997], [1.998, 4.238, 0.999]]}, "structure_after_relaxing": {"cell_A": [[3.996, 0.0, 0.0], [0.0, 5.651, 0.0], [0.0, 0.0, 3.996]], "symbols": ["Ga", "As", "Ga", "As"], "positions_A": [[0.0, 0.0, 0.999], [0.0, 1.413, 2.997], [1.998, 2.826, 2.997], [1.998, 4.238, 0.999]]}}, "superlattice_before_relaxing": {"cell_A": [[7.992, 0.0, 0.0], [0.0, 11.302, 0.0], [0.0, 0.0, 32.226]], "symbols": ["Zn", "Se", "Zn", "Se", "Zn", "Se", "Zn", "Se", "Zn", "Se", "Zn", "Se", "Zn", "Se", "Zn", "Se", "Zn", "Se", "Zn", "Se", "Mg", "Se", "Mg", "Se", "Zn", "Se", "Zn", "Se", "Mg", "Se", "Zn", "Se", "Zn", "Se", "Zn", "Se", "Zn", "Se", "Zn", "Se", "Zn", "Se", "Zn", "Se", "Zn", "Se", "Zn", "Se", "Zn", "Se", "Zn", "Se", "Mg", "Se", "Mg", "Se", "Zn", "Se", "Zn", "Se", "Mg", "Se", "Zn", "Se", "Ga", "As", "Ga", "As", "Ga", "As", "Ga", "As", "Ga", "As", "Ga", "As", "Ga", "As", "Ga", "As", "Ga", "As", "Ga", "As", "Ga", "As", "Ga", "As", "Ga", "As", "Ga", "As", "Ga", "As", "Ga", "As", "Ga", "As", "Ga", "As", "Ga", "As", "Ga", "As", "Ga", "As", "Ga", "As", "Ga", "As", "Ga", "As", "Ga", "As", "Ga", "As", "Ga", "As", "Ga", "As", "Ga", "As", "Ga", "As", "Ga", "As", "Ga", "As"], "positions_A": [[0.011, 11.295, 1.025], [7.99, 1.385, 3.04], [1.971, 2.832, 3.021], [1.987, 4.247, 1.014], [0.012, 11.28, 5.065], [0.049, 1.334, 7.109], [1.971, 2.825, 7.131], [1.952, 4.175, 5.078], [0.012, 5.679, 1.025], [0.008, 7.055, 3.039], [1.972, 8.485, 3.024], [1.989, 9.88, 1.023], [0.022, 5.665, 5.063], [7.991, 7.038, 7.11], [1.971, 8.481, 7.132], [1.946, 9.81, 5.073], [3.98, 11.299, 1.021], [3.995, 1.458, 2.981], [6.019, 2.833, 3.016], [5.993, 4.308, 1.075], [3.987, 11.296, 5.056], [3.947, 1.406, 7.157], [6.02, 2.847, 7.133], [6.053, 4.228, 5.016], [3.974, 5.688, 1.033], [3.989, 7.127, 2.995], [6.019, 8.485, 3.02], [5.999, 9.899, 1.017], [3.994, 5.679, 5.073], [3.994, 7.111, 7.17], [6.019, 8.484, 7.133], [6.047, 9.823, 5.075], [0.011, 11.295, 9.147], [7.99, 1.385, 11.161], [1.971, 2.832, 11.143], [1.987, 4.247, 9.135], [0.012, 11.28, 13.186], [0.049, 1.334, 15.23], [1.971, 2.825, 15.252], [1.952, 4.175, 13.199], [0.012, 5.679, 9.146], [0.008, 7.055, 11.161], [1.972, 8.485, 11.145], [1.989, 9.88, 9.144], [0.022, 5.665, 13.184], [7.991, 7.038, 15.231], [1.971, 8.481, 15.254], [1.946, 9.81, 13.194], [3.98, 11.299, 9.142], [3.995, 1.458, 11.102], [6.019, 2.833, 11.137], [5.993, 4.308, 9.197], [3.987, 11.296, 13.177], [3.947, 1.406, 15.279], [6.02, 2.847, 15.254], [6.053, 4.228, 13.137], [3.974, 5.688, 9.155], [3.989, 7.127, 11.116], [6.019, 8.485, 11.141], [5.999, 9.899, 9.138], [3.994, 5.679, 13.194], [3.994, 7.111, 15.291], [6.019, 8.484, 15.254], [6.047, 9.823, 13.197], [0.0, 0.0, 17.242], [0.0, 1.413, 19.24], [1.998, 2.826, 19.24], [1.998, 4.238, 17.242], [0.0, 0.0, 21.237], [0.0, 1.413, 23.235], [1.998, 2.826, 23.235], [1.998, 4.238, 21.237], [0.0, 0.0, 25.233], [0.0, 1.413, 27.231], [1.998, 2.826, 27.231], [1.998, 4.238, 25.233], [0.0, 0.0, 29.229], [0.0, 1.413, 31.227], [1.998, 2.826, 31.227], [1.998, 4.238, 29.229], [0.0, 5.651, 17.242], [0.0, 7.064, 19.24], [1.998, 8.476, 19.24], [1.998, 9.889, 17.242], [0.0, 5.651, 21.237], [0.0, 7.064, 23.235], [1.998, 8.476, 23.235], [1.998, 9.889, 21.237], [0.0, 5.651, 25.233], [0.0, 7.064, 27.231], [1.998, 8.476, 27.231], [1.998, 9.889, 25.233], [0.0, 5.651, 29.229], [0.0, 7.064, 31.227], [1.998, 8.476, 31.227], [1.998, 9.889, 29.229], [3.996, 0.0, 17.242], [3.996, 1.413, 19.24], [5.994, 2.826, 19.24], [5.994, 4.238, 17.242], [3.996, 0.0, 21.237], [3.996, 1.413, 23.235], [5.994, 2.826, 23.235], [5.994, 4.238, 21.237], [3.996, 0.0, 25.233], [3.996, 1.413, 27.231], [5.994, 2.826, 27.231], [5.994, 4.238, 25.233], [3.996, 0.0, 29.229], [3.996, 1.413, 31.227], [5.994, 2.826, 31.227], [5.994, 4.238, 29.229], [3.996, 5.651, 17.242], [3.996, 7.064, 19.24], [5.994, 8.476, 19.24], [5.994, 9.889, 17.242], [3.996, 5.651, 21.237], [3.996, 7.064, 23.235], [5.994, 8.476, 23.235], [5.994, 9.889, 21.237], [3.996, 5.651, 25.233], [3.996, 7.064, 27.231], [5.994, 8.476, 27.231], [5.994, 9.889, 25.233], [3.996, 5.651, 29.229], [3.996, 7.064, 31.227], [5.994, 8.476, 31.227], [5.994, 9.889, 29.229]]}, "superlattice_after_relaxing": {"cell_A": [[7.992, 0.0, 0.0], [0.0, 11.302, 0.0], [0.0, 0.0, 32.226]], "symbols": ["Zn", "Se", "Zn", "Se", "Zn", "Se", "Zn", "Se", "Zn", "Se", "Zn", "Se", "Zn", "Se", "Zn", "Se", "Zn", "Se", "Zn", "Se", "Mg", "Se", "Mg", "Se", "Zn", "Se", "Zn", "Se", "Mg", "Se", "Zn", "Se", "Zn", "Se", "Zn", "Se", "Zn", "Se", "Zn", "Se", "Zn", "Se", "Zn", "Se", "Zn", "Se", "Zn", "Se", "Zn", "Se", "Zn", "Se", "Mg", "Se", "Mg", "Se", "Zn", "Se", "Zn", "Se", "Mg", "Se", "Zn", "Se", "Ga", "As", "Ga", "As", "Ga", "As", "Ga", "As", "Ga", "As", "Ga", "As", "Ga", "As", "Ga", "As", "Ga", "As", "Ga", "As", "Ga", "As", "Ga", "As", "Ga", "As", "Ga", "As", "Ga", "As", "Ga", "As", "Ga", "As", "Ga", "As", "Ga", "As", "Ga", "As", "Ga", "As", "Ga", "As", "Ga", "As", "Ga", "As", "Ga", "As", "Ga", "As", "Ga", "As", "Ga", "As", "Ga", "As", "Ga", "As", "Ga", "As", "Ga", "As"], "positions_A": [[0.0, 11.307, 0.963], [7.992, 1.303, 3.048], [1.973, 2.744, 3.025], [1.993, 4.196, 1.034], [0.016, 11.198, 5.061], [0.047, 1.261, 7.097], [1.972, 2.75, 7.112], [1.951, 4.105, 5.066], [0.002, 5.651, 0.957], [0.006, 6.967, 3.03], [1.975, 8.399, 3.007], [1.994, 9.856, 1.024], [0.017, 5.59, 5.052], [7.992, 6.961, 7.099], [1.974, 8.403, 7.112], [1.953, 9.73, 5.052], [3.993, 11.308, 0.952], [3.997, 1.377, 2.987], [6.02, 2.746, 2.978], [5.997, 4.202, 1.005], [3.988, 11.219, 5.058], [3.948, 1.33, 7.149], [6.016, 2.77, 7.092], [6.044, 4.155, 4.974], [3.992, 5.653, 0.949], [3.995, 7.038, 2.971], [6.02, 8.4, 3.02], [5.996, 9.854, 1.032], [3.987, 5.608, 5.053], [3.997, 7.029, 7.153], [6.018, 8.408, 7.116], [6.046, 9.75, 5.064], [0.014, 11.219, 9.132], [7.992, 1.31, 11.149], [1.974, 2.757, 11.128], [1.991, 4.166, 9.119], [0.021, 11.186, 13.158], [0.064, 1.274, 15.203], [1.969, 2.835, 15.289], [1.95, 4.1, 13.175], [0.015, 5.598, 9.133], [0.008, 6.978, 11.15], [1.976, 8.407, 11.127], [1.992, 9.803, 9.125], [0.019, 5.585, 13.172], [7.991, 6.991, 15.215], [1.971, 8.476, 15.294], [1.956, 9.725, 13.173], [3.983, 11.223, 9.135], [3.997, 1.378, 11.103], [6.018, 2.761, 11.113], [5.998, 4.222, 9.162], [3.987, 11.212, 13.173], [3.934, 1.348, 15.272], [6.02, 2.784, 15.223], [6.043, 4.157, 13.107], [3.979, 5.605, 9.138], [3.992, 7.044, 11.106], [6.019, 8.411, 11.126], [6.001, 9.821, 9.121], [3.982, 5.605, 13.186], [3.996, 7.059, 15.286], [6.021, 8.479, 15.283], [6.046, 9.749, 13.172], [0.007, -0.016, 17.324], [-0.003, 1.502, 19.239], [1.998, 2.913, 19.236], [1.992, 4.286, 17.22], [-0.002, 0.085, 21.242], [-0.001, 1.492, 23.246], [1.997, 2.905, 23.251], [1.997, 4.312, 21.249], [-0.001, 0.079, 25.245], [-0.001, 1.491, 27.242], [1.996, 2.905, 27.251], [1.997, 4.318, 25.251], [-0.001, 0.089, 29.246], [-0.001, 1.453, 31.263], [1.997, 2.831, 31.182], [1.997, 4.325, 29.25], [-0.003, 5.671, 17.329], [0.003, 7.159, 19.258], [1.997, 8.565, 19.272], [1.994, 9.902, 17.242], [-0.001, 5.726, 21.246], [0.0, 7.142, 23.245], [1.997, 8.557, 23.255], [1.997, 9.977, 21.264], [-0.0, 5.732, 25.246], [-0.001, 7.143, 27.242], [1.996, 8.556, 27.253], [1.997, 9.968, 25.255], [-0.0, 5.741, 29.245], [-0.0, 7.105, 31.264], [1.998, 8.484, 31.18], [1.997, 9.976, 29.249], [3.987, -0.016, 17.335], [3.997, 1.497, 19.251], [5.992, 2.926, 19.256], [5.992, 4.309, 17.261], [3.996, 0.085, 21.251], [3.996, 1.494, 23.25], [5.994, 2.905, 23.262], [5.993, 4.313, 21.268], [3.995, 0.079, 25.245], [3.995, 1.492, 27.238], [5.993, 2.906, 27.25], [5.993, 4.32, 25.255], [3.995, 0.088, 29.238], [3.995, 1.45, 31.252], [5.992, 2.831, 31.168], [5.993, 4.327, 29.243], [3.993, 5.673, 17.344], [3.99, 7.156, 19.273], [5.992, 8.565, 19.251], [5.996, 9.918, 17.221], [3.995, 5.726, 21.257], [3.995, 7.144, 23.25], [5.994, 8.556, 23.251], [5.993, 9.971, 21.254], [3.995, 5.732, 25.247], [3.995, 7.144, 27.24], [5.993, 8.557, 27.252], [5.993, 9.968, 25.252], [3.995, 5.74, 29.238], [3.994, 7.101, 31.254], [5.992, 8.484, 31.185], [5.993, 9.976, 29.251]]}, "run_times": ["r²SCAN+rVV10 relaxation of a strained layer in VASP, 2 runs (4 to 32 atoms): 31 to 3,063 s each on 16 vCPUs (AMD EPYC).", "r²SCAN and HSE06 levels of a strained layer in VASP, 2 runs (4 to 32 atoms): 118 to 1,634 s each on 16 vCPUs (AMD EPYC, Intel Xeon).", "r²SCAN levels of a strained layer, without and with spin–orbit coupling, in VASP, 2 runs (4 to 32 atoms): 30 to 772 s each on 16 vCPUs (AMD EPYC).", "r²SCAN relaxation of the superlattice in VASP (128 atoms): 2,969 s on 60 vCPUs (AMD EPYC)."]}